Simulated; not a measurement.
{"formula": "Rb3RuH7", "space_group": "Fmm2", "property": "refractive index and optical absorption", "method": {"name": "r²SCAN by independent particles, moved to HSE06's gap, without excitons, local fields, phonons or spin–orbit coupling", "program": "dft", "known_error": "In our tests on 54 crystals with direct gaps over 1.2 eV, it missed the refractive index measured below the gap by 3% on average, while Abbe numbers were about a quarter too high, and absorption near the edge was often only half the measured."}, "notes": ["If this gap lies between the filled and the empty d levels of Ru, excitations within that shell can absorb light far below it.", "The onsets share the error of HSE06's gap. In our tests on 13 compounds of Ru, Rh or Os without moments, to which it gave under 2.3 eV, HSE06's gap was always wider than the measured one, by 0.35 eV on average.", "Coordinates of k are in the reciprocal axes of the conventional cell.", "The remaining notes are on the crystal's structure and ground state.", "The gap in r²SCAN is typically 20 to 30% too narrow, by our tests."], "values": {"refractive_index_at_long_wavelengths": 1.79, "electronic_permittivity": 3.2, "refractive_index_at_589_nm": 1.83, "refractive_index_at_589_nm_by_polarisation": {"along a": 1.82, "along b": 1.85, "along c": 1.82}, "birefringence_at_long_wavelengths": 0.022, "birefringence_at_589_nm": 0.031, "abbe_number": 28, "onset_of_direct_absorption_at_1_per_μm_eV": 4.43, "onset_above_band_gap_eV": 0.45, "onset_of_direct_absorption_at_10_per_μm_eV": 5.43, "direct_absorption_at_589_nm_per_μm": 0, "efficiency_of_an_ideal_solar_cell_0.5_μm_thick_by_direct_absorption_percent": 0.0}, "structure": {"cell": {"a": 8.659, "b": 9.222, "c": 8.499}, "sites": [["Rb", "4a", 0, 0, 0], ["Rb", "8b", 0.25, 0.25, 0.2385], ["Ru", "4a", 0, 0, 0.4839], ["H", "4a", 0, 0, 0.6811], ["H", "8c", 0, 0.1873, 0.4841], ["H", "8d", 0.1072, 0, 0.325], ["H", "8d", 0.1848, 0, 0.5373]], "relaxed_in": "r²SCAN", "starting_structure": "a calculated one from the Alexandria database"}, "ground_state": {"method": "r²SCAN", "program": "dft", "energy_above_hull_meV_per_atom": 0, "magnetic_order": "none"}, "notes_on_the_results": {"notes": ["Every transition is moved up by 1.04 eV, which makes the least direct gap 4.01 eV, as in HSE06. The band gap in HSE06 is 3.98 eV, and without phonons nothing is absorbed between the two.", "The transition across r²SCAN's least direct gap, at the zone-boundary point k = (0, 1, 0), is forbidden or nearly so: its Kane energy 2|p|²/m is under 0.01 eV. The first transition at that point whose mean Kane energy is 1 eV or more lies 1.87 eV higher.", "Direct absorption that is under 1 per μm, but can still matter in a thick piece, begins at the least direct gap of 4.01 eV.", "Some polarisation reaches 1 per μm at 4.41 eV, and at 4.51 eV all of them do, a spread of 0.10 eV. By axis, it is first reached at 4.51 eV along a, 4.41 eV along b and 4.49 eV along c.", "Up to 11 eV, the mean ε₂, smoothed by 0.1 eV, has peaks of 3.5 at 5.9 eV, 5.3 at 6.8 eV and 3.6 at 8.5 eV."]}, "run_times": {"this_property": ["HSE06 single point with band energies (11 atoms, 4×4×4 k-mesh, bands at 1 k-point): 11 s on 16 vCPUs (AMD EPYC).", "r²SCAN single point with independent-particle optics (11 atoms, 5×5×5 k-mesh, 66 bands, k·p interpolation between the k-points): 43 s on 4 vCPUs (AMD EPYC).", "r²SCAN single point with independent-particle optics (11 atoms, 5×5×5 k-mesh, 1 k-point for the optics, 24 empty bands): 15 s on 4 vCPUs (AMD EPYC).", "Together these used 6.8 vCPU-minutes."]}}